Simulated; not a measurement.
{"formula": "BaMgAsF", "space_group": "P4/nmm", "property": "point defect", "of": {"defect": "F on As's site"}, "method": {"name": "HSE06 supercell at one k-point, with the atoms held where r²SCAN left them after a search in PBEsol, and corrected for its size", "program": "VASP 6.6.1, with our DFT code for the band gap and the permittivities, and pydefect 0.10.1 for the correction"}, "notes": ["Charges from +2 to 0 were calculated, in a supercell of 48 atoms whose images lie 9.8 Å apart. There, at one mean-value k-point, away from Γ, VASP relaxed nine defect structures with PBEsol, and then, with r²SCAN, the best at each charge that the defect held. A relaxation stops, often at its first step in the second functional, once it is predicted to gain under 4 meV more in the first or 8 meV in the second, and that gain is counted. One that runs out of steps may have up to 50 meV left. The size correction (after Kumagai and Oba) uses a static permittivity of 13.1 to 13.7 by axis.", "Only the nearest neighbours are listed, so longer bonds may be left out.", "The remaining notes are on the crystal's structure and ground state.", "The gap in r²SCAN is typically 20 to 30% too narrow, by our tests."], "caution": "Some of these results are doubtful; see the notes after them.", "values": {"host_band_gap_eV": 2.2, "stable_charges": [2, 1, 0], "further_charges_may_be_stable": true, "transition_levels": [{"charges": "+2/+1", "above_valence_band_eV": 1.0, "below_conduction_band_eV": 1.2}, {"charges": "+1/0", "above_valence_band_eV": 1.42, "below_conduction_band_eV": 0.78}]}, "structure": {"origin_choice": 2, "cell": {"a": 4.397, "c": 9.608}, "sites": [["Ba", "2c", 0.25, 0.25, 0.346], ["Mg", "2a", 0.75, 0.25, 0], ["As", "2c", 0.25, 0.25, 0.8401], ["F", "2b", 0.75, 0.25, 0.5]], "relaxed_in": "r²SCAN", "starting_structure": "a calculated one, made by putting other elements into a structure from the Materials Project or the Crystallography Open Database and relaxing it with the learned potential PET-OMat"}, "ground_state": {"method": "r²SCAN", "program": "our DFT code", "energy_above_hull_meV_per_atom": 0, "magnetic_order": "none"}, "notes_on_the_results": {"notes": ["VASP then ran HSE06 on three of the defect's structures and on the perfect cell, with the atoms held. Those are the states that were stable in r²SCAN or might become so, and the hybrid hasn't tested any other charge. The valence-band top is the perfect cell's highest level, moved by r²SCAN's step from its k-point to the true top, and the gap of 2.2 eV is HSE06's by our DFT code.", "As the Fermi level rises through the gap, the defect's charge goes from +2 to +1, then 0. (+2/+1) lies 1.00 eV above the valence-band top and 1.20 eV below the conduction-band bottom. (+1/0) lies 1.42 eV above the valence-band top and 0.78 eV below the conduction-band bottom. No negative state was found to be stable in the gap.", "Counting from the valence-band top, the study from r²SCAN's energies, in the same gap, has (+2/+1) at 0.93 eV; (+1/0) at 1.47 eV.", "At a charge of +2, it has 4 Mg at 2.17 to 2.47 Å, where As had 4 Mg at 2.68 Å and 4 Ba at 3.59 Å (of which 4 Ba are now 4.25 to 4.48 Å away), and lies 1.1 Å off the site. At a charge of +1, with one unpaired electron and 58% of the atoms' spin on two As, two Mg and one F, it has 2 Mg at 1.99 Å and 1 Ba at 2.76 Å, where As had 4 Mg at 2.68 Å and 4 Ba at 3.59 Å (of which 3 Ba are now 4.00 to 4.95 Å away and 2 Mg are now 3.59 to 3.64 Å away), and lies 1.3 Å off the site. At a charge of 0, it has 2 Mg at 1.98 Å and 1 Ba at 2.64 Å, where As had 4 Mg at 2.68 Å and 4 Ba at 3.59 Å (of which 3 Ba are now 4.00 to 5.08 Å away and 2 Mg are now 3.68 to 3.74 Å away), and lies 1.5 Å off the site.", "No run was made at a negative charge, since the search stops where PBEsol shows no level of the defect's own for more electrons, so such a state isn't ruled out."], "on_the_method": {"known_error": "This sort of defect wasn't checked systematically, but donors' levels deeper than 0.1 eV were 0.3 eV from measured ones on average, and anion vacancies' 0.5 eV."}}, "run_times": {"this_property": ["Our DFT code, r²SCAN single point (8 atoms, 64 k-points): 8 s on 4 vCPUs (AMD EPYC).", "Our DFT code, HSE06 single point (8 atoms, 64 k-points): 23 s on 16 vCPUs (AMD EPYC).", "Our DFT code, r²SCAN single point with band energies (8 atoms, 147 k-points, bands at 4 k-points): 8 s on 4 vCPUs (AMD EPYC).", "Our DFT code, r²SCAN DFPT Γ-point phonons, permittivity and Born charges with their ground state (8 atoms, 72 k-points, further k-points of its own for the field's response): 32 s on 16 vCPUs (AMD EPYC).", "pydefect, finite-size charge corrections, 9 runs: 3 to 4 s each on 4 vCPUs (AMD EPYC), summing to 28 s.", "Its runs, timed or not, include those on the perfect crystal, and the semilocal search for the defect's structures."]}}